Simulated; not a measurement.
{"formula": "LaMgPd2Ge2", "space_group": "P-3m1", "property": "electric field gradients and quadrupole couplings", "method": {"name": "r²SCAN", "program": "our DFT code", "known_error": "In our tests on 74 crystals, 83 quadrupole couplings of various elements lay typically 10% from the measured ones, and within 25% four times in five, though small ones can be far off."}, "notes": ["The gradients are for atoms at rest. Vzz is the tensor's principal value of largest size. A coupling is the size of eQVzz/h, for the isotope's tabulated quadrupole moment Q (Stone, IAEA, INDC(NDS)-0833, 2021).", "The gradient at Pd is what is left of large parts that cancel. In our repeats of gradients over 0.3 × 10²¹ V/m² that passed our other checks, our DFT code's and VASP's sizes differed by over a quarter at 3 of 36 sites of Pd and 12 of 55 of Pt."], "caution": "Some of these results are doubtful; see the notes after them.", "structure": {"cell": {"a": 4.353, "c": 7.126}, "sites": [["La", "1a", 0, 0, 0], ["Mg", "1b", 0, 0, 0.5], ["Pd", "2d", "1/3", "2/3", 0.3392], ["Ge", "2d", "1/3", "2/3", 0.7213]], "relaxed_in": "r²SCAN", "starting_structure": "a calculated one from the Alexandria database"}, "values": {"sites": {"La": {"Vzz_1e21_V_per_m2": -1.56, "asymmetry": 0.0, "Vzz_axis": "along c (towards a neighbouring Mg)", "isotope": "139La", "quadrupole_coupling_size_MHz": 7.75, "highest_NQR_line_MHz": 1.66}, "Mg": {"Vzz_1e21_V_per_m2": 0.88, "asymmetry": 0.0, "isotope": "25Mg", "quadrupole_coupling_size_MHz": 4.21, "highest_NQR_line_MHz": 1.26}, "Pd": {"Vzz_1e21_V_per_m2": 2.66, "asymmetry": 0.0, "isotope": "105Pd", "quadrupole_coupling_size_MHz": 42.4, "highest_NQR_line_MHz": 12.7}, "Ge": {"Vzz_1e21_V_per_m2": 3.17, "asymmetry": 0.0, "isotope": "73Ge", "quadrupole_coupling_size_MHz": 15.0, "highest_NQR_line_MHz": 2.51}}}, "ground_state": {"method": "r²SCAN", "program": "our DFT code", "energy_above_hull_meV_per_atom": 13, "magnetic_order": "none"}, "notes_on_the_results": {"notes": ["At Mg, Pd and Ge, a coarser mesh of k-points may change the gradient by up to a quarter, or by 0.04 × 10²¹ V/m² where it is small."]}, "run_times": {"this_property": ["Our DFT code, r²SCAN single point with electric field gradients (6 atoms, 3,600 k-points): 15 s on 16 vCPUs (AMD EPYC).", "Our DFT code, r²SCAN single point with electric field gradients (6 atoms, 1,944 k-points): 31 s on 4 vCPUs (AMD EPYC).", "Together these used 6.1 vCPU-minutes."]}}